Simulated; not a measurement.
{"formula": "NaVTcS3", "space_group": "P-1", "property": "effective masses", "method": {"name": "r²SCAN without spin–orbit coupling or phonons, as the bare bands' conductivity masses, averaged over each edge's carriers at 300 K", "program": "The DFT code and BoltzTraP2 26.3.1", "known_error": "We have no test on magnets, whose masses depend strongly on the functional."}, "notes": ["A carrier's mass is the harmonic mean over directions.", "The distance to the next band is the least at one k-point, among the states within 0.1 eV of the edge.", "The moments are held in their order, which a real crystal may have lost at 300 K. Another order, even of nearly the same energy, can halve or double a heavy mass.", "The remaining notes are on the crystal's structure and ground state.", "r²SCAN can choose the wrong magnetic order, or give one to a crystal that really has none."], "caution": "Some of these results are doubtful; see the notes after them.", "structure": {"cell": {"a": 3.383, "b": 7.571, "c": 9.319, "alpha": 67.66, "beta": 88.92, "gamma": 89.79}, "sites": [["Na", "2i", 0.2344, 0.0073, 0.2199], ["V", "2i", 0.2399, 0.5705, 0.0945], ["Tc", "2i", 0.2857, 0.498, 0.6324], ["S", "2i", 0.2169, 0.2906, 0.5061], ["S", "2i", 0.2613, 0.2259, 0.8729], ["S", "2i", 0.2705, 0.6749, 0.8188]], "relaxed_in": "r²SCAN", "starting_structure": "a calculated one from the Alexandria database"}, "values": {"electron_mass_mₑ": 1.2, "electron_masses_by_direction_mₑ": {"at 13° from c": 0.48, "at 10° from the normal to the bc plane": 4.0, "at 9° from the normal to the ac plane": 4.5}, "electron_density_of_states_mass_mₑ": 1.9, "effective_density_of_conduction_states_at_300_K_per_cm3": 6.4e+19, "distance_to_the_next_conduction_band_of_its_spin_eV": 0.31, "hole_mass_mₑ": 2.9, "hole_masses_by_direction_mₑ": {"at 10° from [10−1]": 1.4, "at 28° from a": 4.4, "at 5° from the normal to the ac plane": 11}, "hole_density_of_states_mass_mₑ": 6.3, "effective_density_of_valence_states_at_300_K_per_cm3": 3.9e+20, "distance_to_the_next_valence_band_of_its_spin_eV": 0.01}, "ground_state": {"method": "r²SCAN", "program": "dft", "energy_above_hull_meV_per_atom": 74, "magnetic_order": "antiferromagnetic"}, "notes_on_the_results": {"notes": ["The gap of these bands, 0.20 eV, is well under HSE06's, 0.90, but HSE06 can overstate the gaps of such compounds, so either may be the nearer.", "The real crystal may be a metal, without these band edges.", "The magnetic cell is twice as large as the crystal's primitive cell. That folds the bands, so the next band can be the same one, brought from another wavevector.", "The remaining notes are on the crystal's structure and ground state.", "The crystal's relaxation began in space group P2_1/m with 12 atoms in the primitive cell, and didn't keep that symmetry.", "A non-collinear magnetic order, of which none was calculated, is likely to be lower.", "Calculated moments can open a gap as narrow as this crystal's in one that is really a metal, as r²SCAN's do in TaSe₂, though a real gap may also be wider."]}, "run_times": {"this_property": ["r²SCAN single point with band energies, 7 runs (24 atoms, 216 k-points, spin-polarised): from 34 s (bands at 1 k-point) to 4.3 min (bands at 320 k-points) on 16 vCPUs, summing to 15 min.", "BoltzTraP2, band interpolation and Boltzmann transport (24 atoms, 16 bands, 607 irreducible k-points): 29 s on 32 vCPUs (Intel Xeon).", "Together these used 4.2 vCPU-hours."]}}